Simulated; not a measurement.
{"material": "amorphous SiO₂/largely crystalline HfO₂ with an oxide layer of C, at 10.9×10¹⁴ cations/cm²", "family": "thinner and thicker dipole layers between amorphous silica and largely crystalline hafnia", "design": {"dopant": "C", "codopant": null, "share": 50, "cations": 12}, "added_cations_1e14_per_cm2": {"C": 10.88}, "method": "Learned potentials made this structure. NEP89 quenched the two films, and PET-MAD relaxed them, and then, with every mass set to 25 u, melted the middle of the stack at 5000 K, held it at 3200 K for 4.5 ps, cooled it to 1400 K in 9 ps and then to 100 K, and relaxed it. r²SCAN at 500 eV (PAW, Γ point, dipole correction) then relaxed it for up to 12 steps, towards 0.12 eV/Å. Atoms tagged 0 stayed where the potentials put them, and those tagged 2 moved as one body. The undoped stacks' and crystalline oxides' values were calculated beforehand in the DFT code, with the same PAW files. A threshold shift is the vacuum step of a blank, which is the same stack with a layer of HfO₂, less this stack's. In trials with C alone, at eight cations a cell, no chain of bonds joined the silica to the hafnia in 12 of 16 cells. The shift of such a cell is that of two separate faces with the oxide between them, and not of a bonded gate stack. About half of the carbon was free CO₂. The blank's layer has as many cations as this one. What HSE06 adds to the blank is taken from a blank with eight. No cell was tested for whether bonds still join the silica to the hafnia.", "check_against_measurements": "At this dose the method failed its check. With La, Al and Y, mean shifts from the blank were 0.37 V off, where predicting no shift gives 0.29, though the three came out in the measured order. From the stack with no layer, which wasn't the check's zero, they were 0.20 V off. The measured values were interpolated or scaled from other doses, and the other elements and quantities are unchecked at this one. No measured shift was compared for C.", "limits": "There is no silicon channel, gate metal or fixed charge, and the layer was put at the interface by hand. The potentials have no explicit long-range electrostatics. PET-MAD's energies favour large dipoles more than r²SCAN's do, so it probably exaggerates differences between layers. The slab's free faces can set its gap. The melt's height is fixed by an assumed volume for each oxide, which the added thickness mostly repeats.", "note": "This is one small glass. Its step scatters from glass to glass by 0.6 to 1.2 V, depending on the layer, so only the mean of many is a prediction. A state's shares are as the DFT code divides it among the atoms, and another division would give other shares.", "zero_of_the_shifts": "The blank only adds HfO₂ to HfO₂, which should shift nothing, yet its vacuum step lies 0.41 ± 0.05 V from that of the stack with no layer, for an unknown cause. So the zero of these shifts is unsure by about that much, and those from the blank were mostly more negative than the measured ones.", "left_out_of_the_mean_because": "the gap was under 0.2 eV", "r2SCAN": {"vacuum_step_hafnia_less_silica_eV": -2.807, "slab_gap_eV": 0.055, "highest_filled_state_shares": {"O": 0.98, "Si": 0.01, "Hf": 0.0, "C": 0.0}, "lowest_empty_state_shares": {"O": 0.37, "Si": 0.0, "Hf": 0.1, "C": 0.53}, "threshold_shift_V": 1.738, "largest_force_left_eV_per_angstrom": 0.948, "dopants": {"C": {"effective_coordination_number": 1.97, "oxygen_bond_angstrom": 1.168, "share_of_its_oxygens_on_Si": 0.04, "share_of_its_oxygens_on_Hf": 0.12}}, "Si_O_Si_bridges": 47, "oxygens_on_one_Si": 3, "O_O_bonds": 1}, "structure_from_the_learned_potentials": {"cell_angstrom": [10.5, 10.5, 32.0], "elements": "O O Si O Si O Si O O O O Si O Si O O Si O O O O O O Si O O O O Si O O O Si Si Si O O Si O O Si O Si O O Si Si O O Si O Si Si O Si Si O O O O O O O O O O O Si O O Si Si O O Hf Hf O O O Hf Hf O O O O Hf Hf O Hf O Hf Hf O O O O O O O Hf Hf O O O O O O O O O Hf Hf O O O Hf Hf O O Hf O Hf O O O O Hf O Hf Hf O Hf Hf O O O O O Hf O Hf O O O C C O O C O C O O O C O O O O O C O O O C O O O O O O C C O O O C C O C", "tags": "000011001110110101010000001100001000010110110011101011110100011001001010111221221112122122212111212211112111122112121222212221112221122212121221111111111111111111111111111111111111", "positions_angstrom": [[2.664, 7.051, 7.346], [5.564, 3.476, 7.818], [6.219, 0.589, 6.847], [2.446, 10.055, 8.757], [3.781, 2.814, 11.597], [8.138, 9.999, 10.112], [6.163, 3.412, 6.317], [1.375, 8.033, 5.313], [5.65, 7.934, 14.934], [6.665, 7.024, 9.946], [9.858, 8.313, 11.537], [8.824, 4.387, 7.135], [2.498, 8.596, 12.831], [5.077, 0.248, 11.245], [7.292, 1.156, 7.959], [0.634, 5.61, 11.235], [5.41, 6.345, 5.824], [4.047, 7.122, 9.689], [6.736, 7.254, 5.514], [0.213, 10.192, 9.929], [0.376, 8.959, 7.565], [8.032, 5.595, 7.815], [9.531, 3.603, 8.375], [0.558, 3.048, 8.397], [3.46, 4.846, 8.396], [6.916, 9.828, 6.113], [7.729, 2.445, 12.786], [5.992, 1.035, 10.171], [0.179, 8.973, 5.966], [4.008, 6.889, 5.129], [3.392, 2.081, 8.418], [5.607, 4.732, 5.5], [0.93, 3.974, 11.311], [7.649, 8.38, 6.305], [3.836, 6.4, 8.273], [9.908, 4.815, 5.994], [5.872, 1.86, 5.85], [9.542, 9.832, 10.976], [5.21, 6.528, 7.422], [1.182, 7.779, 9.769], [9.014, 2.076, 11.787], [7.77, 8.082, 7.915], [5.295, 7.59, 10.599], [9.253, 6.635, 9.723], [9.162, 8.438, 5.667], [3.307, 0.58, 7.795], [7.89, 6.81, 8.881], [9.5, 0.542, 12.094], [10.153, 3.209, 12.019], [0.934, 4.253, 5.889], [2.373, 3.544, 12.018], [4.21, 3.451, 8.681], [7.494, 0.912, 9.558], [5.876, 0.479, 12.697], [1.091, 9.217, 8.98], [6.221, 2.01, 13.028], [0.987, 2.714, 5.267], [4.442, 3.469, 10.289], [1.383, 4.032, 7.418], [1.86, 5.415, 5.256], [4.829, 0.07, 7.543], [1.11, 3.214, 9.885], [8.402, 2.069, 10.277], [2.594, 0.757, 6.34], [7.766, 3.491, 6.335], [5.34, 5.676, 12.115], [0.278, 0.039, 5.46], [2.464, 6.873, 5.726], [5.154, 7.046, 12.159], [0.528, 1.597, 7.649], [0.01, 7.042, 10.635], [1.073, 1.298, 6.119], [7.636, 6.6, 22.462], [9.899, 5.352, 20.959], [9.03, 5.231, 22.771], [2.478, 8.724, 26.45], [1.007, 8.727, 25.056], [2.018, 1.709, 21.222], [8.978, 8.735, 24.849], [2.48, 1.722, 26.449], [7.955, 9.068, 22.883], [10.215, 10.378, 23.208], [6.188, 8.747, 21.99], [1.332, 10.476, 26.871], [5.066, 10.101, 15.509], [2.479, 5.22, 26.447], [10.395, 3.474, 25.334], [2.484, 3.46, 22.951], [7.732, 5.226, 26.434], [3.777, 6.973, 26.82], [5.142, 6.975, 25.344], [3.374, 1.478, 22.64], [3.776, 10.473, 26.825], [9.937, 2.212, 20.991], [5.149, 5.081, 16.326], [2.461, 7.209, 22.507], [8.978, 1.725, 24.852], [4.976, 2.969, 12.762], [1.01, 5.223, 25.051], [5.14, 10.474, 25.347], [3.552, 5.195, 22.745], [5.099, 5.093, 21.202], [9.214, 8.684, 21.429], [2.339, 5.052, 20.953], [3.724, 8.728, 24.864], [7.114, 1.317, 19.844], [10.279, 6.969, 23.261], [5.002, 3.616, 23.266], [4.761, 0.014, 23.298], [6.254, 8.726, 25.051], [5.143, 3.474, 25.344], [1.06, 3.367, 21.404], [10.316, 3.528, 23.185], [6.256, 1.723, 25.057], [7.812, 3.471, 22.429], [10.397, 6.975, 25.333], [2.488, 6.888, 20.226], [9.029, 6.978, 26.802], [6.586, 10.472, 26.869], [7.731, 8.726, 26.436], [8.982, 5.227, 24.849], [6.102, 6.917, 21.149], [1.332, 3.475, 26.871], [9.027, 10.477, 26.812], [3.728, 1.721, 24.863], [2.426, 9.884, 22.46], [0.767, 8.656, 22.462], [4.224, 7.79, 20.66], [7.734, 1.724, 26.44], [10.394, 10.477, 25.337], [3.776, 3.47, 26.82], [4.091, 8.703, 22.671], [9.117, 1.723, 22.65], [6.256, 5.226, 25.05], [6.587, 3.478, 26.865], [1.334, 6.972, 26.865], [4.914, 6.836, 23.23], [9.027, 3.476, 26.805], [9.397, 7.095, 20.118], [3.728, 5.221, 24.864], [5.981, 3.319, 21.605], [1.01, 1.726, 25.055], [6.588, 6.976, 26.864], [7.62, 0.444, 22.604], [1.92, 2.06, 18.664], [9.767, 3.401, 16.288], [4.761, 1.87, 21.257], [3.718, 1.16, 11.39], [5.628, 2.04, 15.867], [2.379, 4.402, 15.975], [5.362, 9.016, 15.214], [2.401, 1.086, 18.287], [5.064, 9.197, 10.854], [1.877, 6.842, 18.31], [2.567, 3.433, 15.375], [7.755, 6.575, 16.622], [7.581, 8.769, 17.344], [0.878, 7.983, 20.554], [2.619, 6.502, 13.822], [7.451, 6.899, 19.722], [7.691, 7.67, 16.991], [5.1, 2.086, 16.876], [4.484, 5.83, 18.416], [9.562, 2.339, 16.72], [9.274, 7.653, 14.237], [7.514, 4.024, 18.309], [5.656, 10.132, 19.206], [9.97, 4.45, 15.847], [0.818, 7.656, 16.504], [6.267, 2.062, 14.876], [8.815, 8.672, 14.558], [0.794, 7.213, 17.62], [4.796, 5.476, 17.356], [9.708, 6.638, 13.89], [10.142, 7.028, 18.299], [1.442, 3.087, 18.963], [2.565, 7.546, 13.33], [6.374, 0.465, 19.543], [2.778, 2.433, 14.818], [7.069, 3.899, 19.328]]}, "structure_after_r2SCAN": {"cell_angstrom": [10.5, 10.5, 32.0], "elements": "O O Si O Si O Si O O O O Si O Si O O Si O O O O O O Si O O O O Si O O O Si Si Si O O Si O O Si O Si O O Si Si O O Si O Si Si O Si Si O O O O O O O O O O O Si O O Si Si O O Hf Hf O O O Hf Hf O O O O Hf Hf O Hf O Hf Hf O O O O O O O Hf Hf O O O O O O O O O Hf Hf O O O Hf Hf O O Hf O Hf O O O O Hf O Hf Hf O Hf Hf O O O O O Hf O Hf O O O C C O O C O C O O O C O O O O O C O O O C O O O O O O C C O O O C C O C", "tags": "000011001110110101010000001100001000010110110011101011110100011001001010111221221112122122212111212211112111122112121222212221112221122212121221111111111111111111111111111111111111", "positions_angstrom": [[2.664, 7.051, 7.346], [5.564, 3.476, 7.818], [6.219, 0.589, 6.847], [2.446, 10.055, 8.757], [3.791, 2.734, 11.575], [8.169, 9.961, 10.096], [6.163, 3.412, 6.317], [1.375, 8.033, 5.313], [4.69, 7.75, 15.526], [6.682, 6.996, 9.973], [9.881, 8.271, 11.545], [8.824, 4.387, 7.135], [2.335, 7.744, 13.265], [5.076, 0.112, 11.216], [7.292, 1.156, 7.959], [0.639, 5.563, 11.234], [5.41, 6.345, 5.824], [4.048, 7.148, 9.655], [6.736, 7.254, 5.514], [0.238, 10.156, 9.947], [0.376, 8.959, 7.565], [8.032, 5.595, 7.815], [9.531, 3.603, 8.375], [0.558, 3.048, 8.397], [3.46, 4.846, 8.396], [6.916, 9.828, 6.113], [7.735, 2.379, 12.775], [6.017, 0.975, 10.202], [0.179, 8.973, 5.966], [4.008, 6.889, 5.129], [3.392, 2.081, 8.418], [5.607, 4.732, 5.5], [0.943, 3.928, 11.311], [7.649, 8.38, 6.305], [3.836, 6.4, 8.273], [9.908, 4.815, 5.994], [5.872, 1.86, 5.85], [9.555, 9.785, 10.971], [5.21, 6.528, 7.422], [1.196, 7.754, 9.762], [9.024, 2.026, 11.77], [7.77, 8.082, 7.915], [5.258, 7.348, 10.782], [9.273, 6.631, 9.695], [9.162, 8.438, 5.667], [3.307, 0.58, 7.795], [7.863, 6.808, 8.899], [9.51, 0.495, 12.096], [10.163, 3.157, 12.022], [0.934, 4.253, 5.889], [2.376, 3.457, 12.009], [4.21, 3.451, 8.681], [7.498, 0.865, 9.554], [5.876, 0.386, 12.686], [1.109, 9.193, 8.977], [6.22, 1.92, 12.942], [0.987, 2.714, 5.267], [4.447, 3.436, 10.29], [1.383, 4.032, 7.418], [1.86, 5.415, 5.256], [4.829, 0.07, 7.543], [1.109, 3.182, 9.883], [8.423, 2.023, 10.263], [2.594, 0.757, 6.34], [7.766, 3.491, 6.335], [5.024, 5.907, 11.689], [0.278, 0.039, 5.46], [2.464, 6.873, 5.726], [5.343, 7.238, 12.432], [0.528, 1.597, 7.649], [0.024, 7.008, 10.617], [1.073, 1.298, 6.119], [7.282, 6.473, 22.554], [9.579, 5.341, 21.038], [8.738, 5.191, 22.866], [2.158, 8.661, 26.557], [0.687, 8.664, 25.164], [1.806, 1.71, 21.208], [8.658, 8.672, 24.956], [2.16, 1.659, 26.556], [7.608, 9.017, 22.988], [9.913, 10.333, 23.321], [5.866, 8.666, 22.083], [1.012, 10.412, 26.978], [4.345, 10.06, 15.525], [2.159, 5.157, 26.554], [10.075, 3.41, 25.441], [2.195, 3.356, 23.067], [7.412, 5.163, 26.541], [3.457, 6.91, 26.927], [4.822, 6.912, 25.451], [3.085, 1.396, 22.7], [3.456, 10.41, 26.932], [9.67, 2.115, 21.12], [5.066, 4.683, 16.049], [2.119, 7.204, 22.612], [8.658, 1.662, 24.959], [4.975, 2.897, 12.763], [0.69, 5.16, 25.158], [4.82, 10.411, 25.454], [3.279, 5.094, 22.855], [4.818, 5.006, 21.274], [8.883, 8.605, 21.562], [2.039, 4.999, 21.119], [3.404, 8.665, 24.971], [6.791, 1.026, 19.69], [9.961, 6.908, 23.365], [4.71, 3.573, 23.372], [4.458, -0.062, 23.406], [5.934, 8.663, 25.158], [4.823, 3.411, 25.451], [0.777, 3.298, 21.52], [10.018, 3.477, 23.291], [5.936, 1.66, 25.164], [7.535, 3.404, 22.532], [10.077, 6.912, 25.44], [2.147, 6.839, 20.395], [8.709, 6.915, 26.909], [6.266, 10.41, 26.976], [7.411, 8.663, 26.543], [8.662, 5.164, 24.956], [5.794, 6.846, 21.21], [1.012, 3.412, 26.978], [8.707, 10.414, 26.919], [3.408, 1.658, 24.97], [2.122, 9.859, 22.527], [0.44, 8.617, 22.562], [3.905, 7.69, 20.754], [7.414, 1.66, 26.547], [10.074, 10.414, 25.444], [3.456, 3.407, 26.927], [3.775, 8.639, 22.77], [8.809, 1.662, 22.764], [5.936, 5.163, 25.157], [6.267, 3.415, 26.972], [1.014, 6.909, 26.972], [4.579, 6.765, 23.329], [8.707, 3.413, 26.912], [9.104, 7.07, 20.174], [3.408, 5.158, 24.971], [5.713, 3.253, 21.724], [0.69, 1.663, 25.162], [6.268, 6.914, 26.971], [7.308, 0.386, 22.679], [1.162, 2.269, 18.621], [9.23, 3.305, 16.117], [4.529, 1.789, 21.378], [3.738, 1.089, 11.374], [5.74, 1.889, 15.886], [2.126, 3.86, 16.421], [4.514, 8.903, 15.509], [1.518, 1.31, 18.098], [5.033, 9.098, 10.817], [1.585, 6.646, 18.486], [2.515, 3.086, 15.645], [7.355, 6.599, 16.596], [7.342, 8.823, 17.258], [0.552, 7.978, 20.647], [2.812, 5.63, 14.083], [7.159, 6.904, 19.808], [7.361, 7.711, 16.922], [5.269, 1.916, 16.927], [4.62, 5.834, 18.027], [8.906, 2.25, 16.501], [9.434, 7.465, 14.247], [7.413, 3.924, 18.508], [5.097, 10.006, 19.232], [9.552, 4.354, 15.748], [0.674, 7.308, 16.551], [6.29, 1.892, 14.848], [8.894, 8.429, 14.607], [0.556, 7.004, 17.709], [4.832, 5.266, 17.025], [9.955, 6.497, 13.882], [9.873, 6.977, 18.354], [0.805, 3.284, 19.089], [2.585, 6.686, 13.665], [5.936, 0.263, 19.476], [2.909, 2.283, 14.909], [6.904, 3.763, 19.497]]}, "run_times": ["melt and quench of 2 cells with the learned potential PET-MAD, 64 runs (180 atoms): 2,877 to 6,051 s each on 4 vCPUs (AMD EPYC, Intel Xeon).", "r²SCAN relaxation, 117 runs (180 atoms): 285 to 1,718 s each on 16 vCPUs (AMD EPYC, Intel Xeon).", "HSE06 single point, 3 runs (180 atoms): 545 to 676 s each on 16 vCPUs (AMD EPYC).", "r²SCAN relaxation, 4 runs (180 atoms): 902 to 1,943 s each on 16 vCPUs (AMD EPYC, Intel Xeon)."]}